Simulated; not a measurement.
{"formula": "Tl2HgUI6", "space_group": "P1", "property": "relaxed structure and formation energy", "method": {"name": "r²SCAN+U (U = 1 eV on uranium)", "program": "dft", "known_error": "On oxides and halides of Ce and uranium in our tests, it missed measured formation enthalpies by 0.04 eV per atom on average."}, "notes": ["A learned potential took the relaxation's first steps, and DFT finished it. No distortion of lower symmetry was looked for, except any that an order of spins or orbitals brings, so the crystal may be unstable against one.", "The values with spin–orbit coupling rest on a further run, with no atom moved and the spins started along c. All the others leave it out.", "The hull is built from a list of measured and predicted phases of these elements, in the same method. Most of those were relaxed by a learned potential and then loosely by DFT, which in a few left the potential's cell as it was.", "The energies of the metals with a U, and of O₂, F₂ and Cl₂, each have a shift that is fitted to measured formation enthalpies.", "A label such as Tl1 counts that element's sites, in the structure's order.", "Our list of phases has no other structure of this formula, so none was compared.", "The moments on uranium are the spins alone, without the orbital moment, which opposes the spin and is usually as large or larger. The real moments on uranium, and their order, may be quite different, or they may vanish.", "Uranium has no stable isotope, so this crystal is radioactive.", "The formation energy isn't corrected for spin–orbit coupling.", "In our tests on UO₂, CeO₂ and CeF₃, the gap in r²SCAN+U was about 1 to 3 eV too narrow (against the measured gaps in Chen and Kaltsoyannis, J. Phys. Chem. C 126, 11426, 2022; Lukens et al., Chemical Science, 2023; and Itoh et al., Journal of Luminescence, 2009).", "r²SCAN+U can choose the wrong magnetic order, or give one to a crystal that really has none."], "caution": "Some of these results are doubtful; see the notes after them.", "values": {"formation_energy_eV_per_atom": -0.831, "energy_above_hull_meV_per_atom": 75, "band_gap_eV": 1.37, "gap_is_direct": false, "least_direct_gap_eV": 1.4, "density_g_per_cm3": 5.34, "volume_Å3_per_atom": 50.02, "magnetic_order": "ferromagnetic", "kind_of_order_is_decided_in_this_method": false, "net_moment_μB_per_formula_unit": 2.0, "band_gap_with_spin_orbit_eV": 1.28, "dimensions_of_bonding": 3, "is_polar": true, "nearest_neighbours_Å": {"U–I": 3.0, "Tl–Hg": 3.3}, "neighbours": {"Tl1 and Tl2": "6 I at 3.45 to 3.62 Å and 1 Hg at 3.30 to 3.63 Å", "Hg": "2 Tl at 3.30 and 3.63 Å (83° apart)", "U": "6 I at 3.00 to 3.06 Å [UI₆ octahedron]", "I1, I2, I3, I4, I5 and I6": "1 U at 3.00 to 3.06 Å and 2 Tl at 3.45 to 3.62 Å"}, "lowest_mixture_of_other_formulas": [{"formula": "Tl2UI5", "space_group": "Pnma", "share_of_atoms": 0.8, "formation_energy_eV_per_atom": -1.053, "structure_is_from": "Alexandria"}, {"formula": "HgI", "space_group": "I4/mmm", "share_of_atoms": 0.2, "formation_energy_eV_per_atom": -0.321, "structure_is_from": "the Materials Project"}], "energy_above_that_mixture_meV_per_atom": 75}, "structure": {"cell": {"a": 8.037, "b": 8.235, "c": 8.804, "alpha": 70.86, "beta": 79.11, "gamma": 65.58}, "sites": [["Tl", "1a", 0, 0, 0], ["Tl", "1a", 0.3318, 0.577, 0.4301], ["Hg", "1a", 0.9293, 0.9186, 0.4333], ["U", "1a", 0.3499, 0.372, 0.9543], ["I", "1a", 0.0544, 0.5279, 0.1941], ["I", "1a", 0.0648, 0.4012, 0.7562], ["I", "1a", 0.3184, 0.762, 0.7474], ["I", "1a", 0.3865, 0.9781, 0.148], ["I", "1a", 0.631, 0.359, 0.1443], ["I", "1a", 0.6468, 0.2109, 0.7161]], "relaxed_in": "r²SCAN+U (U = 1 eV on uranium)", "before_relaxation": {"source": "a calculated one from the Alexandria database", "space_group": "R3", "cell": {"a": 8.636, "c": 23.977}, "sites": [["Tl", "3a", 0, 0, 0], ["Tl", "3a", 0, 0, 0.4774], ["Hg", "3a", 0, 0, 0.1623], ["U", "3a", 0, 0, 0.6594], ["I", "9b", 0.0316, 0.7343, 0.5846], ["I", "9b", 0.0543, 0.3719, 0.3977]]}}, "notes_on_the_results": {"notes": ["The crystal's relaxation moved far from the starting structure.", "The crystal's relaxation began in space group R3 with 10 atoms in the primitive cell, and didn't keep that symmetry.", "Through its 6 I, Tl1 shares edges with 1 Tl and 3 U, and corners with 4 Tl (Tl–I–Tl 139 to 157°). Through its 6 I, Tl2 shares a face with 1 U, edges with 1 Tl and 1 U, and corners with 4 Tl (Tl–I–Tl 139 to 157°) and 1 U. Through its 6 I, U shares a face with 1 Tl, edges with 4 Tl, and a corner with 1 Tl. That count leaves out Hg.", "The formation energy is relative to hcp Tl, solid Hg, uranium's fitted energy and solid I₂.", "The magnetic order is undecided, since the lowest states are too close to rank with confidence. The spins lie 8.0 Å or more apart and hardly couple, so they would be paramagnetic at all but the lowest temperatures.", "Occupations of the f shells' natural orbitals, out of 1 for each spin, with U = 1 eV on uranium: U, majority 1.00 × 2, 0.17, 0.16, 0.09, 0.07, 0.00 and minority 0.09 × 3, 0.03, 0.02 × 2, 0.00. These 5f orbitals are found without spin–orbit coupling, which would mix them, so the real states are combinations of them.", "The electrons with a U may settle in several states, and this is the lowest that a search found in this cell. The orbitals with a U have less symmetry than the starting structure, and the atoms were free to follow. An order of f orbitals can distort a crystal far more here than it really does.", "The band gap is indirect, from a point near k = (0.33, 0, 0.17) to the zone-boundary point k = (0, 0.5, 0.5). Both edges of the gap belong to the majority spin. The least direct gap within one spin lies at a point near k = (0.33, −0.07, 0.08). Here k is in the reciprocal axes of the conventional cell."]}, "run_times": {"relaxation_and_ground_state": ["The learned potential PET-OMat, first guess at the structure, which DFT may not use (10 atoms): 9 s on 4 vCPUs (AMD EPYC).", "r²SCAN+U single point, 13 runs (10 atoms): from 54 s (12 k-points, spin-polarised, light settings) to 21 min (3×3×3 k-mesh, spin-polarised) on 4 vCPUs, summing to 44 min.", "r²SCAN+U single point, 10 runs (20 atoms, spin-polarised, light settings): from 29 s (12 k-points) to 1.8 min (32 k-points) on 16 vCPUs, summing to 10 min.", "r²SCAN+U search for the lowest filling of the orbitals, 3 runs (10 atoms, spin-polarised, light settings): from 51 s (8 k-points) to 16 min (9 k-points) on 4 vCPUs (Intel Xeon), summing to 21 min.", "r²SCAN+U relaxation, unconverged, 2 runs (10 atoms, spin-polarised, 30 steps): 20 min (25 k-points) and 82 min (3×3×3 k-mesh) on 16 vCPUs (Intel Xeon).", "r²SCAN+U relaxation, 5 runs (spin-polarised): from 2.4 min (10 atoms, 3×3×3 k-mesh, 2 steps) to 19 min (20 atoms, 48 k-points, 2 steps) on 16 vCPUs (Intel Xeon), summing to 41 min.", "r²SCAN+U relaxation, with its SCF unconverged (10 atoms, 3×3×3 k-mesh, spin-polarised, 18 steps): 22 min on 16 vCPUs (Intel Xeon).", "r²SCAN+U single point with band energies, 3 runs (10 atoms, spin-polarised): from 40 s (12 k-points, bands at 19 k-points) to 5.4 min (96 k-points, bands at 69 k-points) on 16 vCPUs, summing to 8.0 min.", "r²SCAN+U+SOC single point with band energies (10 atoms, 12 k-points, bands at 19 k-points): 5.8 min on 16 vCPUs (Intel Xeon).", "Together these used 55 vCPU-hours."]}}